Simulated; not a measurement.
{"formula": "Ba2ScAlO5", "space_group": "Cm", "property": "electronic permittivity and Born charges", "method": {"name": "HSE06 perturbation theory, with the ions held, on the structure from r²SCAN", "program": "dft", "known_error": "In our tests of HSE06 on 19 crystals without moments, the electronic permittivity was typically 2% from the measured one, and at worst 35% too low."}, "notes": ["The indices and the reflectance, at normal incidence, hold well below the gap and above the vibrations, and the polarisability is by Clausius and Mossotti's relation. A single permittivity is a mean over directions, and the single index and the reflectance follow from the mean electronic permittivity. The principal indices are listed lowest first, and the birefringence is their spread.", "Tensors have x along a and y in the plane of a and b, and a Born tensor is that of the atom at its site's listed position, with a row for each direction of the field. An element's sites are numbered in the structure's order.", "The remaining notes are on the crystal's structure and ground state.", "The gap in r²SCAN is typically 20 to 30% too narrow, by our tests."], "caution": "Some of these results are doubtful; see the notes after them.", "values": {"electronic_permittivity": 3.5, "refractive_index": 1.87, "principal_refractive_indices": [1.862, 1.867, 1.881], "birefringence": 0.019, "reflectance_below_the_gap": 0.092, "electronic_polarisability_Å3_per_formula_unit": 15.2, "electronic_permittivity_tensor": [[3.48, 0, 0.01], [0, 3.54, 0], [0.01, 0, 3.47]], "born_charges_e": [{"site": "Ba1", "mean": 2.74, "tensor": [[2.88, 0, 0.34], [0, 3.07, 0], [0.34, 0, 2.26]]}, {"site": "Ba2", "mean": 2.71, "tensor": [[2.86, 0, -0.33], [0, 3.05, 0], [-0.34, 0, 2.22]]}, {"site": "Ba3", "mean": 2.72, "tensor": [[2.92, 0, 0.02], [0, 2.12, 0], [0.03, 0, 3.1]]}, {"site": "Ba4", "mean": 2.71, "tensor": [[2.02, 0, 0.11], [0, 2.35, 0], [0.05, 0, 3.77]]}, {"site": "Ba5", "mean": 2.61, "tensor": [[2.87, 0, 0.06], [0, 2.83, 0], [0.04, 0, 2.12]]}, {"site": "Ba6", "mean": 2.56, "tensor": [[2.84, 0, -0.09], [0, 2.81, 0], [-0.08, 0, 2.01]]}, {"site": "Sc1", "mean": 2.94, "tensor": [[2.94, 0, -0.12], [0, 2.96, 0], [-0.19, 0, 2.91]]}, {"site": "Sc2", "mean": 3.7, "tensor": [[3.76, 0, -0.16], [0, 3.89, 0], [-0.05, 0, 3.45]]}, {"site": "Sc3", "mean": 3.84, "tensor": [[3.9, 0, 0.09], [0, 4.08, 0], [0.05, 0, 3.56]]}, {"site": "Al1", "mean": 2.83, "tensor": [[2.38, 0, -0.33], [0, 3.07, 0], [-0.34, 0, 3.05]]}, {"site": "Al2", "mean": 2.79, "tensor": [[2.33, 0, 0.33], [0, 3.01, 0], [0.34, 0, 3.04]]}, {"site": "Al3", "mean": 2.53, "tensor": [[2.5, 0, 0.06], [0, 2.47, 0], [0.18, 0, 2.61]]}, {"site": "O1", "mean": -2.22, "tensor": [[-2.6, 0, -0.09], [0, -1.91, 0], [0.01, 0, -2.14]]}, {"site": "O2", "mean": -2.36, "tensor": [[-3.02, 0, 0.32], [0, -1.83, 0], [0.06, 0, -2.22]]}, {"site": "O3", "mean": -2.37, "tensor": [[-2.87, 0, -0.51], [0, -2.01, 0], [-0.49, 0, -2.23]]}, {"site": "O4", "mean": -2.38, "tensor": [[-2.82, 0, 0.41], [0, -2.07, 0], [0.46, 0, -2.25]]}, {"site": "O5", "mean": -2.14, "tensor": [[-1.46, 0, 0.19], [0, -1.81, 0], [0.18, 0, -3.15]]}, {"site": "O6", "mean": -2.2, "tensor": [[-1.84, 0.18, -0.01], [0.16, -2.29, -0.02], [-0.02, -0.01, -2.48]]}, {"site": "O7", "mean": -2.38, "tensor": [[-2.27, 0.45, 0.29], [0.39, -2.67, -0.18], [0.18, -0.18, -2.2]]}, {"site": "O8", "mean": -2.38, "tensor": [[-2.28, 0.42, -0.26], [0.35, -2.65, 0.13], [-0.18, 0.18, -2.21]]}, {"site": "O9", "mean": -2.28, "tensor": [[-2.16, -0.3, 0.19], [-0.32, -2.53, 0.35], [0.19, 0.37, -2.16]]}, {"site": "O10", "mean": -2.36, "tensor": [[-2.17, -0.46, -0.36], [-0.5, -2.89, -0.78], [-0.31, -0.59, -2.02]]}]}, "structure": {"cell": {"a": 10.069, "b": 5.774, "c": 14.472, "beta": 90.61}, "sites": [["Ba", "2a", 0, 0, 0], ["Ba", "2a", 0.0024, 0, 0.2993], ["Ba", "2a", 0.3193, 0, 0.1497], ["Ba", "2a", 0.3504, 0, 0.658], ["Ba", "2a", 0.667, 0, 0.8343], ["Ba", "2a", 0.6768, 0, 0.4601], ["Sc", "2a", 0.008, 0, 0.5373], ["Sc", "2a", 0.3309, 0, 0.9075], ["Sc", "2a", 0.3377, 0, 0.3909], ["Al", "2a", 0.6447, 0, 0.0516], ["Al", "2a", 0.647, 0, 0.2439], ["Al", "2a", 0.9906, 0, 0.7732], ["O", "2a", 0.1653, 0, 0.7881], ["O", "2a", 0.1976, 0, 0.5095], ["O", "2a", 0.489, 0, 0.9925], ["O", "2a", 0.4933, 0, 0.3026], ["O", "2a", 0.9226, 0, 0.6606], ["O", "4b", 0.1182, 0.2871, 0.1475], ["O", "4b", 0.2372, 0.2665, 0.9845], ["O", "4b", 0.242, 0.2673, 0.311], ["O", "4b", 0.4252, 0.2499, 0.8236], ["O", "4b", 0.4386, 0.2415, 0.4714]], "relaxed_in": "r²SCAN", "starting_structure": "a calculated one from the Alexandria database"}, "ground_state": {"method": "r²SCAN", "program": "dft", "energy_above_hull_meV_per_atom": 71, "magnetic_order": "none"}, "notes_on_the_results": {"notes": ["The structure's stability wasn't tested in HSE06. In r²SCAN a vibration at Γ is imaginary, at 51i cm⁻¹."]}, "run_times": {"this_property": ["HSE06 single point (27 atoms, 9 k-points): 54 s on 16 vCPUs (Intel Xeon).", "HSE06 DFPT permittivity and Born charges with their ground state (27 atoms, 9 k-points): 6.0 min on 16 vCPUs (Intel Xeon).", "Together these used 1.8 vCPU-hours."]}}